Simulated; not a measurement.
{"formula": "BaZnGa", "space_group": "Cmce", "property": "optical response and colour of a metal", "method": {"name": "r²SCAN", "program": "dft", "known_error": "In our tests on 21 metals, its reflectance near 633 nm missed the measured one by 4 percentage points in the median, but by 19 to 28 in copper, TiN and AuAl₂, and in an earlier test by 38 in VN."}, "notes": ["The spectrum is that of independent particles, without local fields or spin–orbit coupling. The free electrons' damping isn't calculated, but taken as 0.1 eV. The transitions between bands are smeared by 0.1 eV, and their lifetimes, which would smooth peaks and dips, are left out.", "A reflectance is a flat surface's at normal incidence, and the colour is that of its mirror reflection in daylight. They and ε are means over polarisations. The film is free-standing and has that mean ε, and the sunlight is AM1.5G. The sphere is far smaller than the wavelength, and a value for a range is a mean over photon energy. The dip is the lowest clear local minimum from 390 to 750 nm, and its place is only rough.", "The lowest plasmon is taken as the first energy at which ε₁ rises through zero with an ε₂ under 2, or under 5 if that zero is sharp. The strongest peak of energy loss can lie far higher. Over 8 eV ε₁ often grazes zero, so the plasmon can be many eV wide, and another zero could have counted. Its energy hasn't been tested against measurement."], "values": {"unscreened_plasma_energy_of_free_electrons_eV": 3.57, "least_unscreened_plasma_energy_over_polarisations_eV": 1.74, "polarisation_of_plasmon_and_onset": "along c", "lowest_plasmon_eV": 9.65, "interband_onset_eV": null, "reflectance_percent": {"450 nm": 40, "550 nm": 49, "633 nm": 57, "650 nm": 58}, "permittivity_at_633_nm": {"ε1": -5.9, "ε2": 8.8}, "dip_in_reflectance": {"wavelength_nm": 490, "reflectance_percent": 37}, "interband_ε2": {"0.5 eV": 42, "0.75 eV": 31, "1 eV": 28, "1.25 eV": 24, "1.5 eV": 19, "2 eV": 8.4, "3 eV": 7.3, "5 eV": 5.9}, "plasmonic_quality_−ε1/ε2_at_633_nm": 0.66, "colour_CIELAB": {"L*": 75, "a*": 6, "b*": 10, "C*": 12}, "sunlight_absorbed_by_an_opaque_piece_percent": 44, "daylight_through_a_10_nm_film_percent": 50, "width_of_hyperbolic_range_eV": 0.0, "absorption_of_a_small_sphere_in_water_um2_per_um3": {"400 to 700 nm": 26, "700 to 1350 nm": 6.1}, "mean_interband_ε2_from_800_to_2500_nm": 28}, "structure": {"cell": {"a": 10.247, "b": 8.809, "c": 7.625}, "sites": [["Ba", "8e", 0.25, 0.1237, 0.25], ["Zn", "8f", 0, 0.1286, 0.5826], ["Ga", "8f", 0, 0.1232, 0.9145]], "relaxed_in": "r²SCAN", "starting_structure": "a calculated one from the Alexandria database"}, "ground_state": {"method": "r²SCAN", "program": "dft", "energy_above_hull_meV_per_atom": 44, "magnetic_order": "none"}, "notes_on_the_results": {"notes": ["The free electrons' plasma energy is 3.57 eV (1.7 along a, 4.0 along b and 4.4 along c). The plasmon is given for light polarised along c, where the crystal conducts best. With the transitions between bands, the lowest plasmon lies at 9.65 eV, where that polarisation's ε₁ rises through zero and ε₂, with the free electrons' part, is 0.51.", "Up to 8 eV, the mean ε₂ of the transitions between bands has local peaks of 8.2 at 2.7 eV and 7.5 at 4.3 eV. For light polarised along c, the ε₂ of the transitions between bands is already over 1 at 0.3 eV, the lowest energy that is looked at, so no onset is given. A clear window, in which it stays under 1 just above the plasmon, is looked for only where the plasmon lies under 5 eV.", "At 633 nm, by axis, ε is 1.6 + 7.9i along a, −9.2 + 9.6i along b and −9.9 + 8.9i along c. Depending on the polarisation, it reflects 35% along a, 67% along b and 69% along c, a contrast of 35 points by the unrounded values.", "Between 0.5 and 5 eV, a small sphere of it in water absorbs with its most prominent peak at 2.37 eV, where its cross-section for each volume is 34 μm² per μm³ and ε is −3.8 + 5.1i for the polarisation that absorbs most. By 5 eV that cross-section has risen further, to 95. The sphere's plasmon needs ε₁ near −3.5 and a small ε₂.", "From 0.41 eV to 4.84 eV, ε₁ is negative for one polarisation and positive for another. But to count as hyperbolic it has to be larger in size than ε₂ in both, and no such range is 0.05 eV wide. Within that stretch it comes nearest at 2.38 eV, where ε is 3.9 + 5.9i along a, −3.2 + 7.3i along b and −3.5 + 5.1i along c."]}, "run_times": {"this_property": ["r²SCAN single point with independent-particle optics (12 atoms, 192 k-points, 48-point k-mesh for the optics, 186 bands, k·p interpolation between the k-points): 3.2 min on 4 vCPUs (Intel Xeon)."]}}